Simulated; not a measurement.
{"formula": "V2Ir3Pt3", "space_group": "Pm", "property": "orbital make-up of the electronic states", "method": {"name": "r²SCAN, with Löwdin's projections of the states", "program": "our DFT code", "known_error": "In our tests on 61 crystals, our DFT code and VASP agreed within 0.05 eV on a centre and 1 point on a share nine times in ten, but another choice of orbitals often changes a share by 10 to 60% of itself, and typically moves a centre by 0.1 eV, or by 0.3 for an early metal's d and 0.7 for a metal's p."}, "notes": ["Our DFT code projects the states on free atoms' orbitals, made orthogonal by Löwdin's method, and our own script averages over energy, so counts and shares are approximate.", "A shell's centre is the mean energy of the middle 80% of its filled states, over all its element's atoms, and its marks are the means around their 10% and 90% points. Its count includes its share of the bonds, so a formally empty shell has one too.", "Energies are from the Fermi level, and states are counted down to −12 eV, or −17 for V 3d. A shell may have gaps between its marks, so its centre is a mean and needn't be a level. Weight in a distant band can pull a mark far out, and the centre too.", "Densities of states are of both spins, and are converged to about 5%, except beside narrow peaks and in dips. Those at the Fermi level are averaged over about 0.1 eV, so beside a steep edge they take in its tail.", "The rest of the states lies in shells that aren't named, such as most elements' outer s, or in no orbital, as between the atoms. Most metals' empty p shells aren't projected on, so their neighbours' counts and shares take in part of that weight.", "These states are calculated without spin–orbit coupling, which would split Ir 5d and Pt 5d."], "caution": "The crystal's structure or ground state is in some doubt; see the notes after the results.", "values": {"filled_shells": {"V 3d": {"electrons_per_atom": 3.8, "centre_eV": -2.68, "lower_mark_eV": -6.2, "upper_mark_eV": -0.6}, "Ir 5d": {"electrons_per_atom": 7.9, "centre_eV": -3.76, "lower_mark_eV": -6.6, "upper_mark_eV": -1.2}, "Pt 5d": {"electrons_per_atom": 8.8, "centre_eV": -4.52, "lower_mark_eV": -6.8, "upper_mark_eV": -1.7}}, "states_at_the_fermi_level_per_eV_per_atom": 0.69, "mean_states_per_eV_per_atom_in_ranges_from_the_fermi_level": {"−1.5 to 0 eV": 0.7, "−0.3 to 0 eV": 0.64, "0 to 0.3 eV": 0.85, "0 to 1.5 eV": 1.33}, "shares_at_the_fermi_level_percent": {"Ir 5d": 35, "V 3d": 32, "Pt 5d": 28, "the rest": 5}, "states_at_the_fermi_level_per_eV_per_atom_of_its_element": {"V 3d": 0.89, "Ir 5d": 0.65, "Pt 5d": 0.51}}, "structure": {"cell": {"a": 5.452, "b": 4.373, "c": 5.473, "beta": 119.56}, "sites": [["V", "1a", 0, 0, 0], ["V", "1b", 0.3326, 0.5, 0.6859], ["Ir", "1a", -0.0002, 0, 0.5115], ["Ir", "1a", 0.5003, 0, 0.0042], ["Ir", "1b", 0.8375, 0.5, 0.6784], ["Pt", "1a", 0.5005, 0, 0.5138], ["Pt", "1b", 0.3294, 0.5, 0.177], ["Pt", "1b", 0.8377, 0.5, 0.18]], "relaxed_in": "r²SCAN", "starting_structure": "a calculated one from the Open Quantum Materials Database"}, "ground_state": {"method": "r²SCAN", "program": "our DFT code", "energy_above_hull_meV_per_atom": 71, "magnetic_order": "ferromagnetic", "kind_of_order_is_decided_in_this_method": false}, "notes_on_the_results": {"notes": ["Within 1.5 eV of the Fermi level the density of states, per eV and atom and averaged over about 0.1 eV, is highest (1.65) at +1.15 eV. Within 1.5 eV of the Fermi level it is lowest (0.51) at −0.60 eV.", "The remaining notes are on the crystal's structure and ground state.", "The magnetic order is undecided, since the lowest states are too close to rank with confidence. DFT often gives a metal weak moments that the real one lacks, so this one's may not be real."]}, "run_times": {"this_property": ["Our DFT code, r²SCAN single point with density of states (8 atoms, 8×8×8 k-mesh, 2,940-point k-mesh for the density of states, spin-polarised): 5.2 min on 16 vCPUs (Intel Xeon)."]}}